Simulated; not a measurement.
{"formula": "SrWON2", "space_group": "P1", "property": "point defect", "of": {"defect": "C on O's site", "site": ["O", "1a", 0.2469, 0.7507, 0.2658]}, "method": {"name": "r²SCAN supercell at one k-point, searched from several starting structures in PBEsol, relaxed in VASP, given its energies by single points in our DFT code, corrected for its size, and set against HSE06's band edges", "program": "VASP 6.6.1 for the supercells' structures, with our DFT code for their energies, our DFT code for the band edges and the permittivity, and pydefect 0.10.1 for the correction", "known_error": "Twenty-four acceptors' levels were 0.26 eV from measured ones on average, and mostly too deep; formation energies were 0.5 eV off for Schottky and Frenkel pairs, nearly all in halides, and a like calculation of neutral oxygen vacancies was 0.8 eV off. All those tests but the oxygen vacancies' had VASP's energies for the supercells, and not our DFT code's. The cells weren't relaxed again in our DFT code, which would usually change the energies only slightly. A capture's relaxation and emission peak are more sensitive to that."}, "caution": "Some of these results are doubtful; see the notes after them.", "values": {"host_band_gap_eV": 1.41, "stable_charges": null, "transition_levels": [{"charges": "+4/+3", "above_valence_band_eV": null, "below_conduction_band_eV": null}, {"charges": "+3/+2", "above_valence_band_eV": null, "below_conduction_band_eV": null}, {"charges": "+2/+1", "above_valence_band_eV": null, "below_conduction_band_eV": null}, {"charges": "+1/-2", "above_valence_band_eV": null, "below_conduction_band_eV": null}], "formation_energy_with_fermi_level_at_valence_band_top_eV": {"+4": null, "+3": 0.04, "+2": null, "+1": null, "0": 4.15, "-1": 5.05, "-2": 5.98}, "formation_energy_with_fermi_level_in_mid_gap_eV": null, "growth_for_these_energies": {"chemical_potentials_from_elements_at_0_K_eV": {"C": -0.44, "O": -3.92}, "in_equilibrium_with": ["solid W₂N₃ from the Materials Project", "solid Sr₃W₂N₆ (structure by analogy)", "solid Sr₂W₂O₃N₃ from our own calculations", "solid SrCN₂ from the Materials Project"]}, "unpaired_electrons": {"+4": null, "+3": 1, "-2": 0}, "capture_of_a_carrier": {"charge_before": -2, "captures": "hole", "zero_phonon_line_eV": 0.93, "relaxation_energy_eV": 0.49, "mean_phonon_energy_meV": 55, "huang_rhys_factor": 8.9, "classical_barrier_to_nonradiative_capture_eV": 0.1, "emission_peak_if_radiative_eV": 0.44, "emission_width_at_300_K_eV": 0.43}}, "structure": {"cell": {"a": 5.613, "b": 5.664, "c": 9.802, "alpha": 74.53, "beta": 73.71, "gamma": 60.72}, "sites": [["Sr", "1a", 0, 0, 0], ["Sr", "1a", 0.2345, 0.2729, 0.2445], ["Sr", "1a", 0.4874, 0.5349, 0.4836], ["Sr", "1a", 0.7432, 0.7678, 0.7451], ["W", "1a", 0.1028, 0.1576, 0.6115], ["W", "1a", 0.386, 0.3946, 0.8575], ["W", "1a", 0.6352, 0.6164, 0.1075], ["W", "1a", 0.8409, 0.9211, 0.3731], ["O", "1a", 0.2469, 0.7507, 0.2658], ["O", "1a", 0.2693, 0.1867, 0.7797], ["O", "1a", 0.4949, 0.0039, 0.036], ["O", "1a", 0.773, 0.7159, 0.2675], ["N", "1a", 0.0091, 0.5044, 0.5214], ["N", "1a", 0.2609, 0.7146, 0.7431], ["N", "1a", 0.4762, 0.5272, 0.0013], ["N", "1a", 0.5114, 1.0057, 0.5053], ["N", "1a", 0.7396, 0.2472, 0.2466], ["N", "1a", 0.7596, 0.2258, 0.7665], ["N", "1a", 0.9836, 0.507, 1.0007], ["N", "1a", 0.9972, 0.029, 0.4967]], "relaxed_in": "r²SCAN", "starting_structure": "a calculated one from the Open Quantum Materials Database"}, "ground_state": {"method": "r²SCAN", "program": "our DFT code", "energy_above_hull_meV_per_atom": 0, "magnetic_order": "none"}, "notes_on_the_results": {"notes": ["Charges from +4 to −2 were calculated, in a supercell of 60 atoms whose images lie 9.7 Å apart. There, at one mean-value k-point, away from Γ, VASP relaxed 26 defect structures with PBEsol, and then, with r²SCAN, the best at each charge that the defect held. A relaxation stops, often at its first step in the second functional, once it is predicted to gain under 4 meV more in the first or 8 meV in the second, and that gain is counted. One that runs out of steps may have up to 50 meV left. The size correction (after Kumagai and Oba) uses a static permittivity of 26 to 74 by axis. Of three sites it is on the one that is lowest at a charge of −2, by 0.04 and 0.27 eV in PBEsol. Its other charges were started only there, and on another site its levels may differ. Of the four sites that O has, only three were calculated.", "Aligned by the mean electrostatic potential, HSE06's valence-band top lies 0.45 eV below r²SCAN's, and its conduction-band bottom 0.13 eV above r²SCAN's, whose gap is 0.82 eV with the supercell's settings. These values leave out spin–orbit coupling, which narrows the ground state's gap by 0.02 eV. Unless it is said below, a deep level stays put while those edges move, so its depth changes by that edge's shift.", "The formation energies and levels are from single points in our DFT code with r²SCAN, at the same k-point, on the structures that VASP relaxed: the perfect cell's and the defect's at charges of +4, +3, +2, +1, 0, −1 and −2. The elements' energies are our DFT code's too, as the chemical potentials are. The structures, the spins, the orbitals that decide which states count and the relaxation that follows a capture are VASP's. So are r²SCAN's own gap and band edges above.", "The level (+2/+1) isn't given: a further electron may well be held like the one before it, but this method can't show how deeply. The charge of −2 may not be stable at all, since the state at a charge of +1 may lie lower.", "At a charge of −2, it has 2 W at 1.86 to 2.16 Å and 2 Sr at 2.69 to 2.91 Å, where O had 2 W at 2.07 to 2.20 Å and 2 Sr at 2.55 to 2.80 Å. At a charge of +3, with one unpaired electron and 62% of the atoms' spin on five W, it has 1 N at 1.30 Å, 1 O at 1.33 Å and 1 W at 2.08 Å, where O had 2 W at 2.07 to 2.20 Å and 2 Sr at 2.55 to 2.80 Å (of which 2 Sr are now 3.85 to 3.97 Å away and 1 W is now 3.12 Å away), and lies 1.4 Å off the site, and one O atom has moved 1.3 Å towards the defect's site. At a charge of +4, it has 1 N at 1.30 Å, 1 O at 1.33 Å and 1 W at 2.08 Å, where O had 2 W at 2.07 to 2.20 Å and 2 Sr at 2.55 to 2.80 Å (of which 2 Sr are now 3.84 to 3.96 Å away and 1 W is now 3.10 Å away), and lies 1.4 Å off the site, and one O atom has moved 1.3 Å towards the defect's site.", "At a charge of 0 it or the atoms near it can rearrange, but the best such structure that was found misses being stable by 0.55 eV where it comes nearest: it has 1 O at 1.42 Å and 2 W at 2.04 to 2.17 Å, where O had 2 W at 2.07 to 2.20 Å and 2 Sr at 2.55 to 2.80 Å (of which 2 Sr are now 2.82 to 3.09 Å away), and lies 0.3 Å off the site, and one O atom has moved 1.1 Å towards the defect's site.", "By these energies the crystal can't form from N₂ and O₂ at 1000 K and 1 bar (−1.03 eV for N and −1.10 eV for O), so the growth that needs the least of those gases is taken, whether or not it is the best.", "At a charge of −2 the defect can capture a hole from the valence-band top, which frees 0.93 eV. The atoms then move, by 2.1 amu^½ Å in mass-weighted distance, and give 0.49 eV to phonons, so the emission peaks at 0.44 eV. Of that relaxation, 0.16 eV is the correction for the cell's size, mostly for the ions' polarisation beyond it. The motion and its forces are only those within the cell. By the forces that set off that motion, the phonons' mean energy is 55 meV, and so the Huang–Rhys factor is 8.9. That makes the band 0.38 eV wide at half its height in the cold, and 0.43 eV at 300 K. The two states' parabolas cross 0.10 eV up, which is the classical barrier to capture without light. Any error in HSE06's gap passes into these energies. This capture is at the level (−1/−2), 0.93 eV above the valence-band top and 0.48 eV below the conduction-band bottom. That isn't among the levels above, since the state at a charge of −1 misses being stable by 0.26 eV where it comes nearest. In that state, with one unpaired electron and 50% of the atoms' spin on one C and one N, it has 2 W at 1.95 to 2.18 Å and 2 Sr at 2.70 to 2.88 Å, where O had 2 W at 2.07 to 2.20 Å and 2 Sr at 2.55 to 2.80 Å. Stiff modes rule the phonons' mean energy, so the Huang–Rhys factor is a lower bound. In our tests in GaN, this method's emission peaks were 0.15 to 0.9 eV too low.", "These further numbers aren't settled. By r²SCAN's own states, at +4, +3, +2, +1, 0, −1 and −2, the metastable (+2/+1) lies 0.52 eV below the conduction-band bottom, (+3/−2) lies 0.22 eV below the conduction-band bottom and (+3/+2) lies 0.66 eV inside the conduction band.", "There is only a bound on the energy at a charge of +2 and +1, so the levels on either side aren't settled.", "These numbers aren't settled, and are only for information. With the Fermi level at the valence-band top, the formation energy came out at 1.41 eV or less at a charge of +2 and 2.80 eV or less at +1. A bound isn't a run's energy, but that of the next charge with a weakly bound carrier added. Counted from the valence-band top, the runs put the level (+3/−2) at 1.19 eV.", "With the Fermi level near enough to the valence-band top its energy is below zero, so it would form until it had pushed the Fermi level back.", "No charge more positive than +4 was calculated, though it may reach one, so a level may be missing, and the formation energy too high. Only the nearest neighbours are listed, so longer bonds may be left out.", "With two or more holes, this defect may have a lower structure than the search found, since the atoms around it can then bond or move in more ways than were tried. So the values that this is likeliest to change aren't given, and the others are for the structures that were found.", "The remaining notes are on the crystal's structure and ground state.", "At its size, the gap in r²SCAN is typically 20 to 40% too narrow, by our tests, and can be under half the real one."]}, "run_times": {"this_property": ["Our DFT code, r²SCAN single point (20 atoms, 32 k-points): 16 s on 4 vCPUs (AMD EPYC).", "Our DFT code, HSE06 single point with band energies (20 atoms, 75 k-points, bands at 1 k-point): 3.2 min on 32 vCPUs (AMD EPYC).", "Our DFT code, r²SCAN single point with band energies (20 atoms, 75 k-points, bands at 4 k-points): 12 s on 16 vCPUs (AMD EPYC).", "Our DFT code, r²SCAN DFPT Γ-point phonons, permittivity and Born charges with their ground state (20 atoms, 108 k-points, further k-points of its own for the field's response): 4.7 min on 16 vCPUs (AMD EPYC).", "pydefect, finite-size charge corrections, 29 runs: 2 to 4 s each on 4 vCPUs, summing to 71 s.", "Our DFT code, r²SCAN single point, 8 runs (60 atoms, 1 k-point): from 20 s to 40 s (charged cell) on 4 vCPUs (Intel Xeon), summing to 3.8 min.", "Its runs, timed or not, include those on the perfect crystal, and any on an element, but not those behind its hull of competing phases."]}}